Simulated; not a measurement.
{"formula": "Cr2Pt9Zn", "space_group": "P4/mmm", "property": "magnetic ground state among collinear orders", "method": {"name": "r²SCAN", "program": "dft", "known_error": "On metals of V to Ni other than oxides and halides in our tests, it told rightly whether a magnet has a net moment or is an antiferromagnet in 82 of 96, made strong magnets' net moments 14% too large on average, and gave moments to 13 of 22 that have no magnetic order. Its competing phases and elements may have used any of our builds. Put on one zero, their energies agreed within 0.13 meV per atom in nine of ten, but about one magnetic run in fifty ended in another state."}, "notes": ["The moments are spins alone, and a site's is that within a sphere whose radius is about 0.4 of its atom's shortest bond.", "A label such as Pt2 counts that element's sites, in the structure's order.", "The values with spin–orbit coupling rest on a further run, with no atom moved and the spins started along c. All the others leave it out.", "Plain r²SCAN's moments in the antiferromagnetic metals that we tested were about right where the measured ones are large, but 1 to 2 μB too high where those are about 2 μB or less. Plain r²SCAN also gives moments, small or large, to many metals that have no magnetic order."], "caution": "Some of these results are doubtful; see the notes after them.", "structure": {"cell": {"a": 3.9, "c": 11.67}, "sites": [["Cr", "2g", 0, 0, 0.3331], ["Pt", "1c", 0.5, 0.5, 0], ["Pt", "2e", 0, 0.5, 0.5], ["Pt", "2h", 0.5, 0.5, 0.3331], ["Pt", "4i", 0, 0.5, 0.1672], ["Zn", "1a", 0, 0, 0]], "relaxed_in": "r²SCAN", "starting_structure": "a calculated one from the Alexandria database"}, "values": {"magnetic_order": "antiferromagnetic", "kind_of_order_is_decided_in_this_method": true, "net_moment_μB_per_formula_unit": 0.0, "site_moments_μB": {"Cr": [3.1, -3.1], "Pt2": 0.0}, "with_spin_orbit": {"sizes_of_spin_moments_μB": {"Cr": 3.1}}, "without_it_on_the_same_k_points": {"sizes_of_spin_moments_μB": {"Cr": 3.11}}, "list_of_orders": [{"order": "the ground state's order (spins opposed in 1/5 of the Cr–Cr pairs at 3.89 Å, 3/8 at 5.51 Å and none at 7.79 Å)", "energy_meV_per_magnetic_atom": -15.0}, {"order": "spins opposed in all of the Cr–Cr pairs at 3.89 Å, none at 5.51 Å and all at 7.79 Å", "energy_meV_per_magnetic_atom": -3.7}, {"order": "spins opposed in all of the Cr–Cr pairs at 3.89 Å, none at 5.51 Å and none at 7.79 Å", "energy_meV_per_magnetic_atom": -1.7}, {"order": "parallel spins", "energy_meV_per_magnetic_atom": 0}]}, "ground_state": {"method": "r²SCAN", "program": "dft", "energy_above_hull_meV_per_atom": 0}, "notes_on_the_results": {"notes": ["By their coarse meshes of k-points, the list's energies can be several meV off.", "Spins are opposed in 1/5 of the Cr–Cr pairs at 3.90 Å and in 3/8 at 5.51 Å. The spins form (100) layers 3.9 Å apart, two up and two down.", "This is the lowest state found from 13 collinear starts. The list's distances and energies, per Cr, are from rougher runs with fewer k-points, on the structure relaxed from parallel spins. With the two compared states relaxed and with the full k-points, this state lies 23 meV per Cr below parallel spins. The list leaves out further states, from +5.8 up.", "By our own fit to the orders' energies, the couplings compete. So a non-collinear order, which this search leaves out, is likely to be lower.", "In its magnetic order, a distortion shifts atoms by up to 0.03 Å, which is averaged out in the structure that is given."]}}